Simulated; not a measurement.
{"formula": "V8C7", "space_group": "P4_332", "property": "dilute substitutional solute", "of": {"solute": "Bi"}, "method": {"name": "r²SCAN supercell, relaxed in a fixed cell and corrected for its strain", "program": "dft", "known_error": "In pure non-magnetic metals, plain r²SCAN missed 22 measured heats of solution by 0.13 eV on average and up to 0.5, 32 changes of volume by 0.6 Å³ and up to 3.8, with transition metals' the worst, and 18 bindings with a vacancy by 0.07 eV and up to 0.2, and all three heats at saturation were 0.3 to 0.7 eV too high; no compound was checked."}, "notes": ["One atom of Bi took the place of one of V or C in a supercell of 60 atoms that repeats every 8.3 Å, and the atoms were relaxed in the fixed cell. Each of five unlike sites was calculated.", "An element's sites are numbered in the order in which the structure lists them."], "structure": {"cell": {"a": 8.3}, "sites": [["V", "8c", 0.3783, 0.3783, 0.3783], ["V", "24e", 0.1051, 0.1312, 0.8779], ["C", "4a", 0.125, 0.125, 0.125], ["C", "12d", 0.125, 0.3742, 0.8758], ["C", "12d", 0.125, 0.6293, 0.6207]], "relaxed_in": "r²SCAN", "starting_structure": "a calculated one from the Materials Project"}, "values": {"replaces": "V", "site": ["V", "24e", 0.1051, 0.1312, 0.8779], "heat_of_solution_from_its_element_eV": 7.71, "chemical_potential_of_the_replaced_atom_for_that_heat_from_its_element_eV": -1.21, "heat_of_solution_at_saturation_eV": 7.71, "change_of_volume_Å3_per_solute_atom": 11.4}, "ground_state": {"method": "r²SCAN", "program": "dft", "energy_above_hull_meV_per_atom": 3, "magnetic_order": "none"}, "notes_on_the_results": {"notes": ["Its heat of solution on V2 is 7.71 eV, counted from rhombohedral Bi (space group R-3m). That is for the growth of the host that favours the solute most, with a chemical potential, counted from the element at 0 K, of −1.21 eV for V, in equilibrium with elemental C and solid V₆C₅ from the Materials Project. The heat would be 9.45 eV on C3, 9.78 eV on V1, 10.28 eV on C2 and 10.29 eV on C1, in the growth that favours each. None of the compounds of Bi that were calculated would form first in that growth, so the heat at saturation is the same. The higher the heat at saturation, the less dissolves.", "With the Bi on V2, relaxing moves the nearest atoms: 5 C by 0.09 Å outwards on average. The Bi ends 0.79 Å off the site, and as nearest neighbours has 4 C at 2.23 to 2.29 Å. By the cell's stress and the host's bulk modulus, each atom of Bi would swell the crystal by 11.4 Å³, or 120% of a mean atom's volume. For the fixed cell's strain, 0.14 eV has been taken off its energy there. For a large misfit, larger cells changed the heats by up to 0.2 eV in our three tests, and may change them by more. This state has no moments, and no run started with one on the solute.", "On C3 the Bi would change the volume by +19.5 Å³, and has 6 V at 2.33 to 2.54 Å. On V1 it would change the volume by +15.6 Å³, and has 6 C at 2.19 to 2.26 Å. On C2 it would change the volume by +24.2 Å³, and has 6 V at 2.32 to 2.39 Å. On C1 it would change the volume by +24.6 Å³, and has 6 V at 2.36 Å.", "No site between the atoms was calculated. Each cell was relaxed again after the Bi had been pushed 0.3 Å off its place, so that no symmetry could hold it. That gained no more than 0.02 eV. A lower form may still have been missed. Zero-point motion and the entropy of vibrations are left out."]}, "run_times": {"this_property": ["Choice of a supercell: 2 s on 16 vCPUs (AMD EPYC).", "r²SCAN single point (60 atoms, 256 k-points): 39 s on 16 vCPUs (AMD EPYC).", "r²SCAN single point, 12 runs (60 atoms): from 26 s (32 k-points, spin-polarised) to 4.1 min (256 k-points, spin-polarised) on 16 vCPUs (AMD EPYC), summing to 16 min.", "r²SCAN relaxation in a fixed cell, 16 runs (60 atoms, 32 k-points): from 20 s (4 steps) to 2.1 min (spin-polarised, 6 steps) on 16 vCPUs (AMD EPYC), summing to 13 min.", "Together these used 7.8 vCPU-hours.", "Its runs, timed or not, include those on the perfect crystal, but not any shared ones behind its elements' energies and its competing phases."]}}